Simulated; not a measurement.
{"formula": "W3Pt11", "space_group": "Amm2", "property": "electric field gradients and quadrupole couplings", "method": {"name": "r²SCAN", "program": "dft", "known_error": "These runs use's own PAW data, which differ from the ground state's."}, "notes": ["The gradients are for atoms at rest. Vzz is the tensor's principal value of largest size. A site's number counts its element's sites in the structure's order.", "Spin–orbit coupling is left out, which can move the gradients at and beside W and Pt. In our tests it moved some heavy elements' by next to nothing, and Bi's in Bi₂Se₃ by over half."], "caution": "Some of these results are doubtful; see the notes after them.", "values": {"sites": {"W1": {"Vzz_1e21_V_per_m2": -1.39, "asymmetry": 0.65}, "W2": {"Vzz_1e21_V_per_m2": 2.25, "asymmetry": 0.97}, "Pt1": {"Vzz_1e21_V_per_m2": -6.37, "asymmetry": 0.95, "Vzz_axis": "along c"}, "Pt2": {"Vzz_1e21_V_per_m2": -4.59, "asymmetry": 0.41, "Vzz_axis": "along its bonds to Pt and W"}, "Pt3": {"Vzz_1e21_V_per_m2": 1.54, "asymmetry": 0.5, "Vzz_axis": "along a"}, "Pt4": {"Vzz_1e21_V_per_m2": -2.73, "asymmetry": 0.46, "Vzz_axis": "towards a neighbouring Pt"}, "Pt5": {"Vzz_1e21_V_per_m2": -2.01, "asymmetry": 0.32, "Vzz_axis": "along its bonds to Pt and W"}, "Pt6": {"Vzz_1e21_V_per_m2": -2.41, "asymmetry": 0.92, "Vzz_axis": "along a"}}}, "structure": {"cell": {"a": 4.57, "b": 19.346, "c": 4.826}, "sites": [["W", "2a", 0, 0, 0], ["W", "4e", 0.5, 0.1445, 0.3309], ["Pt", "2b", 0.5, 0, 0.3121], ["Pt", "4d", 0, 0.0705, 0.4996], ["Pt", "4d", 0, 0.141, 0.0122], ["Pt", "4d", 0, 0.2119, 0.4995], ["Pt", "4e", 0.5, 0.071, 0.8288], ["Pt", "4e", 0.5, 0.2148, 0.8289]], "relaxed_in": "r²SCAN", "starting_structure": "a calculated one from the Open Quantum Materials Database"}, "ground_state": {"method": "r²SCAN", "program": "dft", "energy_above_hull_meV_per_atom": 27, "magnetic_order": "none"}, "notes_on_the_results": {"notes": ["By Löwdin's projections in the DFT code, Pt1's d orbitals hold 8.93 electrons, and dxy + dx²−y² − (dxz + dyz)/2 − dz² is −0.03, with z along the axis of Vzz; Pt2's d orbitals hold 8.89 electrons, and dxy + dx²−y² − (dxz + dyz)/2 − dz² is +0.02, with z along the axis of Vzz; Pt4's d orbitals hold 8.92 electrons, and dxy + dx²−y² − (dxz + dyz)/2 − dz² is −0.08, with z along the axis of Vzz. These counts move charge from anions to cations, so they compare only between sites with like neighbours, and to about 0.03 electron. A positive imbalance makes Vzz more positive, but uneven p orbitals, which aren't counted, often outweigh it.", "The gradient at Pt1, Pt2, Pt3, Pt4, Pt5 and Pt6 is what is left of large parts that cancel.", "At W1 and W2, a coarser mesh of k-points may change the gradient by up to a quarter, or by 0.04 × 10²¹ V/m² where it is small.", "We haven't compared a gradient at W1, W2, Pt1, Pt2, Pt3, Pt4, Pt5 and Pt6 with measurement, so the known error doesn't cover it.", "Where the asymmetry is near 1, Vzz's sign and axis say little."]}, "run_times": {"this_property": ["r²SCAN single point with electric field gradients (14 atoms, 896 k-points): 2.0 min on 4 vCPUs (Intel Xeon).", "r²SCAN single point with electric field gradients on a coarser k-mesh as a check (14 atoms, 432 k-points): 2.4 min on 4 vCPUs (Intel Xeon).", "r²SCAN single point (14 atoms, 432 k-points): 28 s on 16 vCPUs (AMD EPYC).", "Together these used 25 vCPU-minutes."]}}